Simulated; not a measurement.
{"formula": "Zr5MoRh4", "space_group": "P4/mmm", "property": "Bader charges", "method": {"name": "r²SCAN, with Bader's analysis of the density", "program": "our DFT code", "known_error": "In our tests on over 100 crystals, our DFT code's and VASP's mean charges of an element differed by 0.01 e in the median, and by about 0.3 e at most, in perchlorates, where our DFT code's match a calculation with all the electrons."}, "notes": ["Sites are numbered by element in the order of the structure's list, and are given only where an element's atoms differ by 0.05 e or more.", "A Bader charge is not an oxidation state: in a salt it's usually smaller, and in an alloy it also counts how the atoms share the space.", "Our own script averages the atoms' charges, and gives any maximum of the density on a bond between two like atoms of a non-metal or metalloid to those atoms.", "Electrons between the atoms, as in an electride, count as an atom's unless the density has a maximum there."], "structure": {"cell": {"a": 3.331, "c": 16.068}, "sites": [["Zr", "1a", 0, 0, 0], ["Zr", "2g", 0, 0, 0.1986], ["Zr", "2g", 0, 0, 0.4001], ["Mo", "1d", 0.5, 0.5, 0.5], ["Rh", "2h", 0.5, 0.5, 0.0988], ["Rh", "2h", 0.5, 0.5, 0.2926]], "relaxed_in": "r²SCAN", "starting_structure": "a calculated one from the Alexandria database"}, "values": {"mean_charges_e": {"Zr": 1.47, "Mo": -1.15, "Rh": -1.55}, "charges_of_unlike_sites_e": {"Zr1": 1.58, "Zr2": 1.6, "Zr3": 1.29}, "mean_basin_volumes_Å3": {"Zr": 13.8, "Mo": 21.8, "Rh": 21.9}}, "ground_state": {"method": "r²SCAN", "program": "our DFT code", "energy_above_hull_meV_per_atom": 42, "magnetic_order": "none"}, "run_times": {"this_property": ["Our DFT code, r²SCAN single point with Bader charges (10 atoms, 484 k-points): 23 s on 4 vCPUs (AMD EPYC)."]}}